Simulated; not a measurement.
{"formula": "Cd2ZnSe2S", "space_group": "Cmc2_1", "property": "point defect", "of": {"defect": "Zn vacancy"}, "method": {"name": "HSE06 supercell at one k-point, with the atoms held where r²SCAN+rVV10 left them after a search in PBEsol, and corrected for its size", "program": "VASP 6.6.1, with our DFT code for the band gap and the permittivities, and pydefect 0.10.1 for the correction", "known_error": "This sort of defect wasn't checked systematically, but donors' levels deeper than 0.1 eV were 0.3 eV from measured ones on average, and anion vacancies' 0.5 eV; it binds localised holes less deeply than our study in r²SCAN, by up to 2 eV in the widest gaps."}, "notes": ["Charges from +4 to −2 were calculated, in a supercell of 48 atoms whose images lie 9.8 Å apart. There, at one mean-value k-point, away from Γ, VASP relaxed 43 defect structures with PBEsol, and then, with r²SCAN+rVV10, the best at each charge that the defect held. A relaxation stops, often at its first step in the second functional, once it is predicted to gain under 4 meV more in the first or 8 meV in the second, and that gain is counted. One that runs out of steps may have up to 50 meV left. The size correction (after Kumagai and Oba) uses a static permittivity of 9.2 to 9.8 by axis.", "VASP then ran HSE06 on six of the defect's structures and on the perfect cell, with the atoms held. Those are the states that were stable in r²SCAN or might become so, and the hybrid hasn't tested any other charge. The valence-band top is the perfect cell's highest level, moved by r²SCAN's step from its k-point to the true top, and the gap of 2.0 eV is HSE06's by our DFT code.", "At a charge of 0 or above, the vacancy's holes can bond the anions around it in many ways. So further starting structures brought those anions together, or moved one towards the empty site. The most promising new structures, if any, were also relaxed in r²SCAN+rVV10, and count where it finds them clearly lower. A still lower one isn't ruled out.", "The remaining notes are on the crystal's structure and ground state.", "The gap in r²SCAN+rVV10 is typically 20 to 30% too narrow, by our tests."], "caution": "Some of these results are doubtful; see the notes after them.", "values": {"host_band_gap_eV": 2.03, "stable_charges": [2, 0, -2], "further_charges_may_be_stable": true, "transition_levels": [{"charges": "+2/0", "above_valence_band_eV": 0.49, "below_conduction_band_eV": 1.54}, {"charges": "0/-2", "above_valence_band_eV": 0.86, "below_conduction_band_eV": 1.17}]}, "structure": {"cell": {"a": 12.505, "b": 7.166, "c": 6.708}, "sites": [["Cd", "8b", 0.1588, 0.1754, 0], ["Zn", "4a", 0, 0.3515, 0.4833], ["Se", "8b", 0.1557, 0.1793, 0.6059], ["S", "4a", 0, 0.3563, 0.1348]], "relaxed_in": "r²SCAN+rVV10", "starting_structure": "a calculated one from the Alexandria database"}, "ground_state": {"method": "r²SCAN+rVV10", "program": "our DFT code", "energy_above_hull_meV_per_atom": 22, "magnetic_order": "none"}, "notes_on_the_results": {"notes": ["As the Fermi level rises through the gap, the defect's charge goes from +2 to 0, then −2. (+2/0) lies 0.49 eV above the valence-band top and 1.54 eV below the conduction-band bottom. It takes more than one electron at once, and there the charge +1 lies at most 0.49 eV higher (which is what a free hole adds to the charge of 0), so the size of any negative U isn't known. (0/−2) lies 0.86 eV above the valence-band top and 1.17 eV below the conduction-band bottom. It takes more than one electron at once, but there the charge −1 lies 0.08 eV higher, so near that a negative U isn't shown.", "Counting from the valence-band top, the study from r²SCAN+rVV10's energies, in the same gap, has (+2/0) at 0.35 eV; (0/−1) unsettled at 0.43 eV; (−1/−2) at 0.98 eV. That study's energy at a charge of −1 isn't plain r²SCAN's, whose self-interaction tends to spread a carrier. The trapped hole's energy is taken from its orbital, as calculated in the same structure without that carrier.", "At a charge of −2, its 2 nearest S (at first 2.33 Å away) move about 0.05 Å inwards, and its 2 nearest Se (at first 2.45 Å away) move about 0.2 Å inwards. At a charge of 0, its 2 nearest S (at first 2.33 Å away) move about 0.1 Å inwards, and its 2 nearest Se (at first 2.45 Å away) move about 0.5 Å inwards, and two Se have formed a bond of 2.41 Å. At a charge of +2, one Se atom nearby moves 3.0 Å, into the empty site, and then has 2 S at 2.46 to 2.49 Å and 1 Se at 2.50 Å.", "With self-interaction taken out, the study in r²SCAN traps a hole 0.98 eV from the valence-band top, at a charge of −1. Methods can differ by half an eV or more on such a carrier, even on one structure.", "At a charge of +2 it has in effect become Se on Zn's site beside a vacancy of Se. No barrier to that change was calculated, so a plain vacancy may persist, with other levels. Only the nearest neighbours are listed, so longer bonds may be left out."]}, "run_times": {"this_property": ["Our DFT code, r²SCAN single point, 2 runs (12 atoms): 9 s (36 k-points) and 20 s (128 k-points) on 4 vCPUs (AMD EPYC).", "Our DFT code, r²SCAN single point with band energies, 3 runs (12 atoms, 36 k-points): from 10 s (bands at 4 k-points) to 27 s (bands at 57 k-points) on 4 vCPUs (AMD EPYC), summing to 47 s.", "Our DFT code, HSE06 single point (12 atoms, 36 k-points): 69 s on 16 vCPUs (AMD EPYC).", "Our DFT code, r²SCAN single point with band energies (12 atoms, 64 k-points, bands at 4 k-points): 20 s on 4 vCPUs (AMD EPYC).", "Our DFT code, r²SCAN DFPT Γ-point phonons, permittivity and Born charges with their ground state (12 atoms, 72 k-points, 6×6×6 k-mesh for the density and further k-points of its own for the field's response): 2.7 min on 16 vCPUs (AMD EPYC).", "pydefect, finite-size charge corrections, 54 runs: 2 to 3 s each on 4 vCPUs, summing to 2.0 min.", "Its runs, timed or not, include those on the perfect crystal, and the semilocal search for the defect's structures."]}}